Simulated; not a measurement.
{"formula": "MnRh6Pd", "space_group": "P4/mmm", "property": "magnetic moments under pressure", "method": {"name": "r²SCAN, from cells of slightly less and more volume with the shape and atoms relaxed, at 0 K", "program": "dft", "known_error": "In our tests of r²SCAN on three strongly magnetic metals, the net moment's fall with pressure was within 12% of the measured one in two of them, but three times too small in YFe₂, and in 29 crystals whose d ln m/d ln V was 1 or more, another meta-GGA found no magnetic order in half, and typically differed by a factor of two in the rest."}, "notes": ["The remaining notes are on the crystal's structure and ground state.", "r²SCAN can give a metal moments that are too large, or that the real one lacks, and can choose the wrong order."], "structure": {"cell": {"a": 3.811, "c": 7.629}, "sites": [["Mn", "1a", 0, 0, 0], ["Rh", "1c", 0.5, 0.5, 0], ["Rh", "1d", 0.5, 0.5, 0.5], ["Rh", "4i", 0, 0.5, 0.2454], ["Pd", "1b", 0, 0, 0.5]], "relaxed_in": "r²SCAN", "starting_structure": "a calculated one from the Alexandria database"}, "values": {"log_moment_slope_with_log_volume": 1.05, "hydrostatic_bulk_modulus_GPa": 234}, "ground_state": {"method": "r²SCAN", "program": "dft", "energy_above_hull_meV_per_atom": 86, "magnetic_order": "antiferromagnetic"}, "notes_on_the_results": {"notes": ["With 2% less and more volume (steps of 0.02 in ln V), and the shape and atoms relaxed, in the same magnetic order, the pressure changes by +4.92 and −4.44 GPa, which is a bulk modulus of 234 GPa. Each 1% of volume changes a by 0.33% and c by 0.33%.", "The integral of the spin density's size, which is 0.62 μB per atom, changes by −2.17% when squeezed and by +2.03% when stretched, so d ln m/d ln V is 1.05."]}, "run_times": {"this_property": ["r²SCAN relaxation in a fixed cell, 5 runs (16 atoms, 392 k-points, spin-polarised): from 25 s (2 steps) to 65 s (3 steps) on 16 vCPUs (Intel Xeon), summing to 3.8 min."]}}